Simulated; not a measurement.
{"formula": "HoCuPb", "space_group": "P6_3mc", "property": "optical response and colour of a metal", "method": {"name": "r²SCAN", "program": "our DFT code", "known_error": "In our tests on 21 metals, its reflectance near 633 nm missed the measured one by 4 percentage points in the median, but by 19 to 28 in copper, TiN and AuAl₂, and in an earlier test by 38 in VN."}, "notes": ["The spectrum is that of independent particles, without local fields or spin–orbit coupling. The free electrons' damping isn't calculated, but taken as 0.1 eV. The transitions between bands are smeared by 0.1 eV, and their lifetimes, which would smooth peaks and dips, are left out.", "A reflectance is a flat surface's at normal incidence, and the colour is that of its mirror reflection in daylight. They and ε are means over polarisations. The film is free-standing and has that mean ε, and the sunlight is AM1.5G. The sphere is far smaller than the wavelength, and a value for a range is a mean over photon energy.", "r²SCAN puts the filled d bands of Cu too high, so any transitions from them begin too low, in a true metal by some tenths of an eV. The 4f electrons of Ho are held in the core, so every transition from or to them is missing.", "The lowest plasmon is taken as the first energy at which ε₁ rises through zero with an ε₂ under 2, or under 5 if that zero is sharp. The strongest peak of energy loss can lie far higher. Over 8 eV ε₁ often grazes zero, so the plasmon can be many eV wide, and another zero could have counted. Its energy hasn't been tested against measurement.", "The remaining notes are on the crystal's structure and ground state.", "A real form can lie above another if it is made at high pressure or temperature. DFT can also misrank two forms, as r²SCAN puts rutile above anatase, and hcp Co above bcc.", "Ho is calculated as trivalent, with its 4f electrons held in the core, so their moment and levels are left out. Its PAW file is pslibrary's, regenerated with an added f projector that was set by agreement with VASP.", "The ground state's values with spin–orbit coupling are our DFT code's without it, plus the changes that VASP finds in r²SCAN, since our DFT code can't add it with our PAW files that hold 4f electrons in the core."], "values": {"unscreened_plasma_energy_of_free_electrons_eV": 2.09, "least_unscreened_plasma_energy_over_polarisations_eV": 1.41, "polarisation_of_plasmon_and_onset": "across c", "lowest_plasmon_eV": 13.41, "interband_onset_eV": null, "reflectance_percent": {"450 nm": 50, "550 nm": 57, "633 nm": 59, "650 nm": 59}, "permittivity_at_633_nm": {"ε1": 13, "ε2": 36}, "interband_ε2": {"0.5 eV": 2.2, "0.75 eV": 4.0, "1 eV": 20, "1.25 eV": 17, "1.5 eV": 17, "2 eV": 35, "3 eV": 13, "5 eV": 9.6}, "colour_CIELAB": {"L*": 80, "a*": 0, "b*": 7, "C*": 7}, "sunlight_absorbed_by_an_opaque_piece_percent": 49, "daylight_through_a_10_nm_film_percent": 16, "width_of_hyperbolic_range_eV": 0.0, "absorption_of_a_small_sphere_in_water_um2_per_um3": {"400 to 700 nm": 12, "700 to 1350 nm": 2.6}, "mean_interband_ε2_from_800_to_2500_nm": 13}, "structure": {"cell": {"a": 4.555, "c": 7.335}, "sites": [["Ho", "2a", 0, 0, 0], ["Cu", "2b", "1/3", "2/3", 0.1677], ["Pb", "2b", "1/3", "2/3", 0.7696]], "relaxed_in": "r²SCAN", "starting_structure": "a calculated one from the Materials Project"}, "ground_state": {"method": "r²SCAN", "program": "our DFT code", "energy_above_hull_meV_per_atom": 28, "magnetic_order_without_4f_moments": "none"}, "notes_on_the_results": {"notes": ["The free electrons' plasma energy is 2.09 eV (2.4 across c and 1.4 along c). The plasmon is given for light polarised across c, where the crystal conducts best. That polarisation's ε₁ first rises through zero at 0.47 eV, but with an ε₂ of 8.1 that is too damped to count as a plasmon. The lowest zero that is sharp, or has little loss, is the plasmon at 13.41 eV.", "Up to 8 eV, the mean ε₂ of the transitions between bands has local peaks of 22 at 1.1 eV, 36 at 2.0 eV and 17 at 4.0 eV. For light polarised across c, the ε₂ of the transitions between bands is already over 1 at 0.3 eV, the lowest energy that is looked at, so no onset is given. A clear window, in which it stays under 1 just above the plasmon, is looked for only where the plasmon lies under 5 eV.", "At 633 nm, depending on the polarisation, it reflects 57% across c and 63% along c, a contrast of 5 points by the unrounded values.", "The absorption of a small sphere of it in water has no strong, clear peak between 0.5 and 5 eV, but rises to 55 μm² per μm³ by 5 eV. The sphere's plasmon needs ε₁ near −3.5 and a small ε₂.", "From 2.21 eV to 3.75 eV, ε₁ is negative for one polarisation and positive for another, and that is the widest of several such stretches. But to count as hyperbolic it has to be larger in size than ε₂ in both, and no such range is 0.05 eV wide. Within that stretch it comes nearest at 2.76 eV, where ε is 4.0 + 15i across c and −6.9 + 15i along c.", "The remaining notes are on the crystal's structure and ground state.", "The crystal lies 28 meV per atom above another structure of this formula, one built by analogy with a form of HoAuPb, in space group F-43m."]}, "run_times": {"this_property": ["Our DFT code, r²SCAN single point with independent-particle optics (6 atoms, 600 k-points, 48 empty bands): 12 min on 4 vCPUs (AMD EPYC)."]}}